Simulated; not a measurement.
{"formula": "SrNiAuGa2", "space_group": "P4/nmm", "property": "optical response and colour of a metal", "method": {"name": "r²SCAN", "program": "dft", "known_error": "In our tests on 21 metals, its reflectance near 633 nm missed the measured one by 4 percentage points in the median, but by 19 to 28 in copper, TiN and AuAl₂, and in an earlier test by 38 in VN."}, "notes": ["The spectrum is that of independent particles, without local fields or spin–orbit coupling. The free electrons' damping isn't calculated, but taken as 0.1 eV. The transitions between bands are smeared by 0.1 eV, and their lifetimes, which would smooth peaks and dips, are left out.", "A reflectance is a flat surface's at normal incidence, and the colour is that of its mirror reflection in daylight. They and ε are means over polarisations. The film is free-standing and has that mean ε, and the sunlight is AM1.5G. The sphere is far smaller than the wavelength, and a value for a range is a mean over photon energy.", "r²SCAN puts the filled d bands of Au too high, so any transitions from them begin too low, in a true metal by some tenths of an eV.", "The lowest plasmon is taken as the first energy at which ε₁ rises through zero with an ε₂ under 2, or under 5 if that zero is sharp. The strongest peak of energy loss can lie far higher. Over 8 eV ε₁ often grazes zero, so the plasmon can be many eV wide, and another zero could have counted. Its energy hasn't been tested against measurement."], "structure": {"origin_choice": 2, "cell": {"a": 4.338, "c": 10.404}, "sites": [["Sr", "2c", 0.25, 0.25, 0.2347], ["Ni", "2a", 0.75, 0.25, 0], ["Au", "2c", 0.25, 0.25, 0.6447], ["Ga", "2b", 0.75, 0.25, 0.5], ["Ga", "2c", 0.25, 0.25, 0.9031]], "relaxed_in": "r²SCAN", "starting_structure": "a calculated one from the Open Quantum Materials Database"}, "values": {"unscreened_plasma_energy_of_free_electrons_eV": 4.76, "least_unscreened_plasma_energy_over_polarisations_eV": 3.27, "polarisation_of_plasmon_and_onset": "across c", "lowest_plasmon_eV": 12.44, "interband_onset_eV": null, "reflectance_percent": {"450 nm": 58, "550 nm": 60, "633 nm": 69, "650 nm": 69}, "permittivity_at_633_nm": {"ε1": -12, "ε2": 15}, "interband_ε2": {"0.5 eV": 53, "0.75 eV": 46, "1 eV": 44, "1.25 eV": 25, "1.5 eV": 26, "2 eV": 13, "3 eV": 7.0, "5 eV": 5.6}, "plasmonic_quality_−ε1/ε2_at_633_nm": 0.83, "colour_CIELAB": {"L*": 83, "a*": 4, "b*": 4, "C*": 6}, "sunlight_absorbed_by_an_opaque_piece_percent": 33, "daylight_through_a_10_nm_film_percent": 33, "width_of_hyperbolic_range_eV": 0.0, "absorption_of_a_small_sphere_in_water_um2_per_um3": {"400 to 700 nm": 24, "700 to 1350 nm": 4.6}, "mean_interband_ε2_from_800_to_2500_nm": 38}, "ground_state": {"method": "r²SCAN", "program": "dft", "energy_above_hull_meV_per_atom": 68, "magnetic_order": "none"}, "notes_on_the_results": {"notes": ["The free electrons' plasma energy is 4.76 eV (5.4 across c and 3.3 along c). The plasmon is given for light polarised across c, where the crystal conducts best. That polarisation's ε₁ first rises through zero at 5.72 eV, but with an ε₂ of 4.1 that is too damped to count as a plasmon. With such a loss a zero counts only if its width is under a fifth of its energy, and this one's width is 4.14 eV. The lowest zero that is sharp, or has little loss, is the plasmon at 12.44 eV.", "Up to 8 eV, the mean ε₂ of the transitions between bands has a local peak of 7.6 at 4.6 eV. For light polarised across c, the ε₂ of the transitions between bands is already over 1 at 0.3 eV, the lowest energy that is looked at, so no onset is given. A clear window, in which it stays under 1 just above the plasmon, is looked for only where the plasmon lies under 5 eV.", "At 633 nm, depending on the polarisation, it reflects 71% across c and 64% along c, a contrast of 7 points.", "Between 0.5 and 5 eV, a small sphere of it in water absorbs with its most prominent peak at 3.64 eV, where its cross-section for each volume is 65 μm² per μm³ and ε is −2.1 + 4.8i for the polarisation that absorbs most. By 5 eV that cross-section has risen further, to 81. The sphere's plasmon needs ε₁ near −3.5 and a small ε₂.", "From 3.63 eV to 4.56 eV, ε₁ is negative for one polarisation and positive for another, and that is the widest of several such stretches. But to count as hyperbolic it has to be larger in size than ε₂ in both, and no such range is 0.05 eV wide. Within that stretch it comes nearest at 3.91 eV, where ε is −1.2 + 4.7i across c and 1.4 + 5.7i along c."]}, "run_times": {"this_property": ["r²SCAN single point with independent-particle optics (10 atoms, 294 k-points, 147-point k-mesh for the optics, 153 bands, k·p interpolation between the k-points): 1.8 min on 4 vCPUs (Intel Xeon)."]}}